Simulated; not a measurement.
{"formula": "La2C2Cl", "space_group": "C2/c", "property": "surface energy and work function", "of": {"face": "(1 0 0)", "terminations": ["La, with C at 1.09 Å beneath it as cut", "Cl, with La at 2.18 Å beneath it as cut"]}, "method": {"name": "r²SCAN on a slab", "program": "dft", "known_error": "In our r²SCAN tests, work functions were 0.2 eV too low on average and up to 0.7 (37 faces of 16 crystals), and five elements' mean surface energies within 21% of measurement; compounds' are untested."}, "notes": ["The surface stress is rough: in our test on one face of a metal, it went from 0.8 to 1.9 N/m with the mesh and the thickness.", "The cut breaks 20.9 La–Cl (3.18 to 3.26 Å) bonds per nm², for the two new faces together.", "The slab's two sides differ, so its energy and stress are their means, and any pair of numbers is in the order of the terminations.", "The slab is bare and stoichiometric. A learned potential (PET-OMat) chose its cut and starting positions, from which r²SCAN relaxed it, with its middle held. A reconstruction may have been missed, and no other thickness was tried."], "values": {"mean_surface_energy_J_per_m2": 0.67, "work_function_eV": [3.01, 5.12], "mean_tensile_surface_stress_averaged_over_directions_N_per_m": -0.1, "outer_atoms_move_out_from_slab_middle_A": [{"La": -0.11}, {"Cl": -0.25}]}, "structure": {"cell": {"a": 14.952, "b": 4.243, "c": 6.78, "beta": 101.35}, "sites": [["La", "8f", 0.1484, 0.2017, 0.1529], ["C", "8f", 0.2225, 0.3623, 0.5273], ["Cl", "4e", 0, 0.7118, 0.25]], "relaxed_in": "r²SCAN", "starting_structure": "a calculated one from the Materials Project", "slab": {"atoms": 20, "thickness_A": 14.7, "surface_cell": {"a": 4.24, "b": 6.78, "gamma": 90.0}}}, "ground_state": {"method": "r²SCAN", "program": "dft", "energy_above_hull_meV_per_atom": 0, "magnetic_order": "none"}, "notes_on_the_results": {"notes": ["Another cut of this face gives 0.51 J/m²."]}, "run_times": {"this_property": ["The learned potential PET-OMat, first guess at the structure, which DFT may not use (10 atoms): 7 s on 4 vCPUs (Intel Xeon).", "The learned potential PET-OMat, screening and relaxations of candidate slabs, 3 runs (at most 112 atoms): from 92 s (1 face) to 6.3 min (15 faces) on 16 vCPUs (AMD EPYC), summing to 9.9 min.", "r²SCAN relaxation in a fixed cell, 5 runs (cell with vacuum, 6 steps): from 41 s (40 atoms, 30 k-points) to 85 s (40 atoms, 27 k-points) on 16 vCPUs (AMD EPYC), summing to 4.8 min.", "r²SCAN single point, 10 runs: from 31 s (10 atoms, 910 k-points) to 86 s (40 atoms, 52 k-points, cell with vacuum) on 16 vCPUs (AMD EPYC), summing to 8.1 min.", "Together these used 6.1 vCPU-hours.", "These runs were for 5 cuts of its faces together."]}}